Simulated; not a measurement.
{"formula": "Ti6FeRh", "space_group": "I4/mmm", "property": "relaxed structure and formation energy", "method": {"name": "r²SCAN", "program": "dft", "known_error": "On magnetic metals in our tests, it missed measured formation enthalpies by 0.08 eV per atom and volumes by 2% on average. Its competing phases and elements may have used any of our builds. Put on one zero, their energies agreed within 0.13 meV per atom in nine of ten, but about one magnetic run in fifty ended in another state."}, "notes": ["A learned potential took the relaxation's first steps, and DFT finished it. No distortion of lower symmetry was looked for, except any that an order of spins or orbitals brings, so the crystal may be unstable against one.", "The hull is built from a list of measured and predicted phases of these elements, in the same method. Most of those were relaxed by a learned potential and then loosely by DFT, which in a few left the potential's cell as it was.", "In our tests the cohesive energies of 22 transition metals missed by 0.4 eV per atom on average, and a compound carries its elements' errors in proportion.", "The states at the Fermi level are averaged over about 0.1 eV.", "A label such as Ti1 counts that element's sites, in the structure's order.", "The formation energy is relative to ω-Ti (lower in r²SCAN than its usual form), ferromagnetic bcc Fe and fcc Rh.", "Our list of phases has no other structure of this formula, so none was compared.", "r²SCAN puts the magnetic metals Cr, Fe and Co too low in energy beside many of their compounds, so one that has been made can seem unstable, most of all where that element is among its competing phases. In our tests, the formation energies of CoSb, Co₂P, Zr₂Co, HfCo₂, FeGe, FeSi and Cr₃Si lay about 0.1 to 0.2 eV per atom above measured ones, but those of Pt's alloys with Cr or Fe (CrPt₃, FePt, FePt₃ and Fe₃Pt) lay about as far below.", "r²SCAN can give a metal moments that are too large, or that the real one lacks, and can choose the wrong order."], "structure": {"cell": {"a": 4.319, "c": 13.376}, "sites": [["Ti", "4e", 0, 0, 0.2475], ["Ti", "8g", 0, 0.5, 0.1125], ["Fe", "2a", 0, 0, 0], ["Rh", "2b", 0, 0, 0.5]], "relaxed_in": "r²SCAN", "before_relaxation": {"source": "a calculated one from the Alexandria database", "space_group": "I4/mmm", "cell": {"a": 4.285, "c": 13.492}, "sites": [["Ti", "4e", 0, 0, 0.2478], ["Ti", "8g", 0, 0.5, 0.1132], ["Fe", "2a", 0, 0, 0], ["Rh", "2b", 0, 0, 0.5]]}}, "values": {"formation_energy_eV_per_atom": -0.239, "energy_above_hull_meV_per_atom": 68, "cohesive_energy_eV_per_atom": 5.02, "band_gap_eV": 0.0, "states_at_fermi_level_per_eV_per_atom": 1.17, "unenhanced_sommerfeld_coefficient_mJ_per_K2_per_mol_of_atoms": 2.76, "density_g_per_cm3": 5.94, "volume_Å3_per_atom": 15.6, "magnetic_order": "ferrimagnetic", "kind_of_order_is_decided_in_this_method": true, "net_moment_μB_per_formula_unit": 0.62, "dimensions_of_bonding": 3, "is_polar": false, "nearest_neighbours_Å": {"Ti–Fe": 2.63, "Ti–Rh": 2.63, "Ti–Ti": 2.81}, "neighbours": {"Ti1": "12 Ti (4 at 2.81, 4 at 2.86 and 4 at 3.05 Å)", "Ti2": "2 Fe at 2.63 Å, 2 Rh at 2.63 Å and 9 Ti at 2.81 to 3.05 Å", "Fe": "8 Ti at 2.63 Å and 4 Rh at 3.05 Å", "Rh": "8 Ti at 2.63 Å and 4 Fe at 3.05 Å"}, "lowest_mixture_of_other_formulas": [{"formula": "Ti2Rh", "space_group": "I4/mmm", "share_of_atoms": 0.375, "formation_energy_eV_per_atom": -0.667, "structure_is_from": "the Materials Project"}, {"formula": "Ti", "share_of_atoms": 0.375}, {"formula": "TiFe", "space_group": "Pm-3m", "share_of_atoms": 0.25, "formation_energy_eV_per_atom": -0.228, "structure_is_from": "the Materials Project"}], "energy_above_that_mixture_meV_per_atom": 68}, "run_times": {"relaxation_and_ground_state": ["The learned potential PET-OMat, first guess at the structure, which DFT may not use (8 atoms): 8 s on 4 vCPUs (Intel Xeon).", "r²SCAN single point, 7 runs: from 8 s (8 atoms, 400 k-points, light settings) to 45 s (8 atoms, 800 k-points, spin-polarised) on 4 vCPUs (Intel Xeon), summing to 2.6 min.", "r²SCAN single point, 10 runs (spin-polarised): from 12 s (16 atoms, 196 k-points, light settings) to 2.7 min (32 atoms, 256 k-points) on 16 vCPUs, summing to 8.4 min.", "r²SCAN relaxation, 4 runs (spin-polarised): from 11 s (8 atoms, 288 k-points, 6 steps) to 2.0 min (32 atoms, 96 k-points, 5 steps) on 16 vCPUs, summing to 4.4 min.", "r²SCAN single point, 2 runs (8 atoms, spin-polarised, light settings): 36 s (288 k-points) and 65 s (400 k-points) on 4 vCPUs (Intel Xeon).", "r²SCAN single point with band energies (8 atoms, 1,024 k-points, bands at 172 k-points, spin-polarised): 16 s on 16 vCPUs (AMD EPYC).", "Together these used 3.8 vCPU-hours."]}}